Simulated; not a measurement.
{"formula": "CdBr2", "space_group": "R-3m", "property": "band gap", "method": {"name": "HSE06, without phonons or spin–orbit coupling, but for the values that name the coupling", "program": "dft"}, "notes": ["The change that spin–orbit coupling makes to the gap is from HSE06 made self-consistent with it.", "Coordinates of k are in the reciprocal axes of the conventional cell."], "structure": {"cell": {"a": 3.98, "c": 37.706}, "sites": [["Cd", "3a", 0, 0, 0], ["Cd", "3b", 0, 0, 0.5], ["Br", "6c", 0, 0, 0.1251], ["Br", "6c", 0, 0, 0.2918]], "relaxed_in": "r²SCAN+rVV10", "starting_structure": "a calculated one from the Open Quantum Materials Database"}, "values": {"band_gap_eV": 4.06, "gap_type": "direct", "valence_top_at": "Γ", "conduction_bottom_at": "Γ", "least_direct_gap_eV": 4.06, "band_gap_with_spin_orbit_eV": 3.89, "least_direct_gap_with_spin_orbit_eV": 3.89}, "ground_state": {"method": "r²SCAN+rVV10", "program": "dft", "energy_above_hull_meV_per_atom": 0, "band_gap_eV": 3.45, "magnetic_order": "none"}, "notes_on_the_results": {"notes": ["The valence bands are as high at a point near k = (0, 0.14, 0.41), to within 0.01 eV."], "on_the_method": {"known_error": "In our tests on ten ionic halides to which it gave 4 to 6 eV, HSE06 was 1.1 to 2.6 eV narrower than the measured band gap."}}, "run_times": {"this_property": ["HSE06 single point with band energies (6 atoms, 49 k-points, bands at 6 k-points): 12 s on 16 vCPUs (AMD EPYC).", "r²SCAN+SOC single point with band energies (6 atoms, 49 k-points, with a search for the band edges over many further k-points): 5 s on 16 vCPUs (AMD EPYC).", "HSE06+SOC single point with band energies (6 atoms, 49 k-points, bands at 1 k-point): 44 s on 16 vCPUs (AMD EPYC).", "r²SCAN single point, 2 runs (6 atoms): 5 s (64 k-points) and 6 s (256 k-points) on 4 vCPUs (AMD EPYC).", "r²SCAN single point with band energies, 3 runs (6 atoms, 64 k-points): from 6 s (bands at 11 k-points) to 7 s (bands at 31 k-points) on 4 vCPUs (AMD EPYC), summing to 20 s.", "Together these used 18 vCPU-minutes."]}}